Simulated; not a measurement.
{"formula": "Ce2CoIn8", "space_group": "P4/mmm", "property": "optical response and colour of a metal", "method": {"name": "r²SCAN", "program": "dft", "known_error": "In our tests on 21 metals, its reflectance near 633 nm missed the measured one by 4 percentage points in the median, but by 19 to 28 in copper, TiN and AuAl₂, and in an earlier test by 38 in VN."}, "notes": ["The spectrum is that of independent particles, without local fields or spin–orbit coupling. The free electrons' damping isn't calculated, but taken as 0.1 eV. The transitions between bands are smeared by 0.1 eV, and their lifetimes, which would smooth peaks and dips, are left out.", "A reflectance is a flat surface's at normal incidence, and the colour is that of its mirror reflection in daylight. They and ε are means over polarisations. The film is free-standing and has that mean ε, and the sunlight is AM1.5G. The sphere is far smaller than the wavelength, and a value for a range is a mean over photon energy.", "These are the figures of the magnetic order that is given, and can change much with that order. The plasma energy and colour can be far off if the moments are false. Correlation, which makes the electrons of a narrow f band heavier, is left out, so the real plasma energies are probably lower. r²SCAN misplaces the f levels of Ce, so the transitions from or to them are unreliable.", "The lowest plasmon is taken as the first energy at which ε₁ rises through zero with an ε₂ under 2, or under 5 if that zero is sharp. The strongest peak of energy loss can lie far higher. Over 8 eV ε₁ often grazes zero, so the plasmon can be many eV wide, and another zero could have counted. Its energy hasn't been tested against measurement.", "The remaining notes are on the crystal's structure and ground state.", "r²SCAN leaves the 4f electron of trivalent Ce at the Fermi level, which can make an insulator a metal. A partly filled 4f shell has several states in r²SCAN, and a calculation can end in one that is up to 0.1 eV per atom above the lowest.", "r²SCAN can give a metal moments that are too large, or that the real one lacks, and can choose the wrong order."], "values": {"unscreened_plasma_energy_of_free_electrons_eV": 3.03, "least_unscreened_plasma_energy_over_polarisations_eV": 2.23, "polarisation_of_plasmon_and_onset": "across c", "lowest_plasmon_eV": 12.34, "interband_onset_eV": null, "reflectance_percent": {"450 nm": 58, "550 nm": 61, "633 nm": 63, "650 nm": 63}, "permittivity_at_633_nm": {"ε1": -7.1, "ε2": 26}, "interband_ε2": {"0.5 eV": 71, "0.75 eV": 50, "1 eV": 46, "1.25 eV": 40, "1.5 eV": 33, "2 eV": 25, "3 eV": 13, "5 eV": 7.8}, "plasmonic_quality_−ε1/ε2_at_633_nm": 0.27, "colour_CIELAB": {"L*": 83, "a*": 1, "b*": 3, "C*": 3}, "sunlight_absorbed_by_an_opaque_piece_percent": 37, "daylight_through_a_10_nm_film_percent": 20, "width_of_hyperbolic_range_eV": 0.0, "absorption_of_a_small_sphere_in_water_um2_per_um3": {"400 to 700 nm": 15, "700 to 1350 nm": 4.0}, "mean_interband_ε2_from_800_to_2500_nm": 46}, "structure": {"cell": {"a": 4.657, "c": 12.237}, "sites": [["Ce", "2g", 0, 0, 0.3044], ["Co", "1a", 0, 0, 0], ["In", "2e", 0, 0.5, 0.5], ["In", "2h", 0.5, 0.5, 0.3064], ["In", "4i", 0, 0.5, 0.1174]], "relaxed_in": "r²SCAN", "starting_structure": "a measured one from the Crystallography Open Database"}, "ground_state": {"method": "r²SCAN", "program": "dft", "energy_above_hull_meV_per_atom": 0, "magnetic_order": "antiferromagnetic"}, "notes_on_the_results": {"notes": ["The free electrons' plasma energy is 3.03 eV (3.4 across c and 2.2 along c). The plasmon is given for light polarised across c, where the crystal conducts best. With the transitions between bands, the lowest plasmon lies at 12.34 eV, where that polarisation's ε₁ rises through zero and ε₂, with the free electrons' part, is 0.31.", "For light polarised across c, the ε₂ of the transitions between bands is already over 1 at 0.3 eV, the lowest energy that is looked at, so no onset is given. A clear window, in which it stays under 1 just above the plasmon, is looked for only where the plasmon lies under 5 eV.", "At 633 nm, depending on the polarisation, it reflects 61% across c and 67% along c, a contrast of 5 points by the unrounded values.", "The absorption of a small sphere of it in water has no strong, clear peak between 0.5 and 5 eV, but rises to 68 μm² per μm³ by 5 eV. The sphere's plasmon needs ε₁ near −3.5 and a small ε₂.", "From 0.31 eV to 1.28 eV, ε₁ is negative for one polarisation and positive for another. But to count as hyperbolic it has to be larger in size than ε₂ in both, and no such range is 0.05 eV wide. Within that stretch it comes nearest at 0.44 eV, where ε is −68 + 90i across c and 17 + 96i along c."]}, "run_times": {"this_property": ["r²SCAN single point with independent-particle optics (22 atoms, 192 k-points, 205 empty bands, spin-polarised): 3.8 h on 16 vCPUs (AMD EPYC)."]}}